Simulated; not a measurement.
{"formula": "NbSbF10", "space_group": "P-1", "property": "effective masses", "method": {"name": "r²SCAN+rVV10 without spin–orbit coupling or phonons, as the bare bands' conductivity masses, averaged over each edge's carriers at 300 K", "program": "The DFT code and BoltzTraP2 26.3.1"}, "notes": ["A carrier's mass is the harmonic mean over directions.", "The distance to the next band is the least at one k-point, among the states within 0.1 eV of the edge.", "A density-of-states mass gives the effective density of states at 300 K, and can lie under the conductivity mass where a band isn't parabolic.", "Values are capped at 50 mₑ. A heavier mass is only rough, and the interpolation's noise can make it far too light.", "The remaining notes are on the crystal's structure and ground state.", "The gap of a halide in r²SCAN+rVV10 is typically 25 to 35% too narrow, by our tests."], "caution": "Some of these results are doubtful; see the notes after them.", "structure": {"cell": {"a": 5.526, "b": 7.083, "c": 9.166, "alpha": 87.47, "beta": 74.67, "gamma": 79.65}, "sites": [["Nb", "2i", 0.1697, 0.3588, 0.2123], ["Sb", "2i", 0.4712, 0.2316, 0.6876], ["F", "2i", 0.0309, 0.1828, 0.1393], ["F", "2i", 0.0438, 0.3344, 0.417], ["F", "2i", 0.2099, 0.4644, 0.7411], ["F", "2i", 0.2139, 0.0956, 0.6862], ["F", "2i", 0.2018, 0.5356, 0.0567], ["F", "2i", 0.2581, 0.9749, 0.3565], ["F", "2i", 0.2931, 0.5946, 0.3039], ["F", "2i", 0.435, 0.1971, 0.8955], ["F", "2i", 0.4837, 0.7017, 0.5155], ["F", "2i", 0.499, 0.7568, 0.8206]], "relaxed_in": "r²SCAN+rVV10", "starting_structure": "a calculated one from the Open Quantum Materials Database"}, "values": {"electron_mass_mₑ": 32, "electron_masses_by_direction_mₑ": {"at 2° from a": 13, "at 3° from the normal to the ac plane": "over 50", "at 2° from the normal to the ab plane": "over 50"}, "electron_density_of_states_mass_mₑ": 15, "effective_density_of_conduction_states_at_300_K_per_cm3": 1.5e+21, "conduction_bottom_at": "Γ", "distance_to_the_next_conduction_band_eV": 0.01, "hole_mass_mₑ": 32, "hole_masses_by_direction_mₑ": {"at 32° from [11−1]": 19, "at 13° from [011]": 35, "at 11° from [1−10]": "over 50"}, "hole_density_of_states_mass_mₑ": 18, "effective_density_of_valence_states_at_300_K_per_cm3": 1.9e+21, "valence_top_at": "Γ", "distance_to_the_next_valence_band_eV": 0.0}, "ground_state": {"method": "r²SCAN+rVV10", "program": "dft", "energy_above_hull_meV_per_atom": 0, "magnetic_order": "none"}, "notes_on_the_results": {"notes": ["Electrons, whose edge lies at Γ: 13.4 mₑ at 2° from a, 69 at 3° from the normal to the ac plane and 210 at 2° from the normal to the ab plane, with a harmonic mean of 31.9. Their density-of-states mass, with all bands and valleys, is 15.2 mₑ. At the edge's own wavevector, the next band lies 0.04 eV higher. Among the states within 0.1 eV of the edge, that vertical distance falls to about 0.01 eV.", "Holes, whose edge lies at Γ: 18.8 mₑ at 32° from [11−1], 35.0 at 13° from [011] and 95 at 11° from [1−10], with a harmonic mean of 32.5. Their density-of-states mass, with all bands and valleys, is 18.2 mₑ. At the edge's own wavevector, the next band lies 0.06 eV lower. Among the states within 0.1 eV of the edge, that vertical distance falls to zero."], "on_the_method": {"known_error": "We have no test on bands as narrow as its electrons' and holes', whose masses depend strongly on the functional, and whose real carriers often hop as small polarons."}}, "run_times": {"this_property": ["r²SCAN+rVV10 single point with band energies, 4 runs (24 atoms, 32 k-points): from 11 s (bands at 48 k-points) to 41 s (bands at 320 k-points) on 16 vCPUs (AMD EPYC), summing to 1.8 min.", "BoltzTraP2, band interpolation and Boltzmann transport (24 atoms, 13 bands, 105 irreducible k-points): 6 s on 4 vCPUs (Intel Xeon).", "Together these used 29 vCPU-minutes."]}}